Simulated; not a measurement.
{"formula": "RbK2ZrF7", "space_group": "Cm", "property": "relaxed structure and formation energy", "method": {"name": "r²SCAN", "program": "dft", "known_error": "On oxides and halides in our tests, it missed measured formation enthalpies by 0.07 eV per atom and volumes by 1% on average. Its competing phases and elements may have used any of our builds. Put on one zero, their energies agreed within 0.13 meV per atom in nine of ten, but about one magnetic run in fifty ended in another state."}, "notes": ["The hull is built from a list of measured and predicted phases of these elements, in the same method. Most of those were relaxed by a learned potential and then loosely by DFT, which in a few left the potential's cell as it was.", "In our tests the cohesive energies of 22 transition metals missed by 0.4 eV per atom on average, and a compound carries its elements' errors in proportion.", "A label such as F1 counts that element's sites, in the structure's order.", "The formation energy is relative to bcc Rb, bcc K, ω-Zr (lower in r²SCAN than its usual form) and F₂ molecules.", "Our list of phases has no other structure of this formula, so none was compared.", "The gap of a halide in r²SCAN is typically 25 to 35% too narrow, by our tests."], "caution": "Some of these results are doubtful; see the notes after them.", "structure": {"cell": {"a": 8.653, "b": 8.354, "c": 6.807, "beta": 125.13}, "sites": [["Rb", "2a", 0, 0, 0], ["K", "4b", 0.0047, 0.2642, 0.4988], ["Zr", "2a", 0.4521, 0, 0.9573], ["F", "2a", 0.1555, 0, 0.7406], ["F", "2a", 0.377, 0, 0.1969], ["F", "2a", 0.6241, 0, 0.8362], ["F", "4b", 0.1395, 0.3333, 0.2085], ["F", "4b", 0.3701, 0.2089, 0.7563]], "relaxed_in": "r²SCAN", "before_relaxation": {"source": "a calculated one from the Open Quantum Materials Database", "space_group": "Cm", "cell": {"a": 8.179, "b": 8.021, "c": 6.482, "beta": 122.52}, "sites": [["Rb", "2a", 0, 0, 0], ["K", "4b", 0.0071, 0.2589, 0.4525], ["Zr", "2a", 0.4511, 0, 0.9149], ["F", "2a", 0.1454, 0, 0.6989], ["F", "2a", 0.3698, 0, 0.1666], ["F", "2a", 0.6207, 0, 0.7669], ["F", "4b", 0.1524, 0.3305, 0.1724], ["F", "4b", 0.3716, 0.2237, 0.7241]]}}, "values": {"formation_energy_eV_per_atom": -3.557, "energy_above_hull_meV_per_atom": 5, "cohesive_energy_eV_per_atom": 4.86, "band_gap_eV": 7.1, "gap_is_direct": false, "least_direct_gap_eV": 7.13, "density_g_per_cm3": 3.2, "volume_Å3_per_atom": 18.29, "magnetic_order": "none", "dimensions_of_bonding": 3, "is_polar": true, "nearest_neighbours_Å": {"Zr–F": 2.07, "K–F": 2.59, "Rb–F": 2.72}, "neighbours": {"Rb": "7 F at 2.72 to 3.04 Å", "K": "7 F at 2.59 to 2.87 Å", "Zr": "7 F (5 at 2.07, 1 at 2.08 and 1 at 2.10 Å)", "F1, F2, F3, F4 and F5": "1 Zr at 2.07 to 2.10 Å, 2 K at 2.59 to 2.87 Å and 1 Rb at 2.72 to 3.04 Å"}, "shortest_distances_of_other_pairs_Å": {"K–Zr": 3.93, "K–K": 3.94}, "lowest_mixture_of_other_formulas": [{"formula": "K3ZrF7", "space_group": "I4_1/a", "share_of_atoms": 0.667, "formation_energy_eV_per_atom": -3.573, "structure_is_by_analogy": true}, {"formula": "Rb3ZrF7", "space_group": "Cm", "share_of_atoms": 0.333, "formation_energy_eV_per_atom": -3.538, "structure_is_by_analogy": true}], "energy_above_that_mixture_meV_per_atom": 5}, "notes_on_the_results": {"notes": ["DFT reaches this structure both by itself and after a learned potential has taken the relaxation's first steps. No distortion of lower symmetry was looked for, except any that an order of spins or orbitals brings, so the crystal may be unstable against one.", "The crystal's relaxation moved far from the starting structure.", "The relaxed crystal is itself among the listed phases, one from OQMD.", "No moments survive from a start with parallel spins.", "The band gap is indirect, from the zone-boundary point k = (0, 0, 0.5) to Γ. The least direct gap lies at Γ. Here k is in the reciprocal axes of the conventional cell."]}, "run_times": {"relaxation_and_ground_state": ["r²SCAN single point, 3 runs (11 atoms): from 22 s (60 k-points, spin-polarised) to 34 s (180 k-points) on 4 vCPUs (Intel Xeon), summing to 80 s.", "r²SCAN relaxation, 3 runs (11 atoms): from 15 s (32 k-points, 2 steps) to 23 s (48 k-points, 5 steps) on 4 vCPUs (Intel Xeon), summing to 55 s.", "r²SCAN single point with band energies (11 atoms, 48 k-points, bands at 117 k-points): 13 s on 16 vCPUs (Intel Xeon).", "r²SCAN single point with band energies (11 atoms, 48 k-points, bands at 25 k-points): 21 s on 4 vCPUs (Intel Xeon).", "Together these used 14 vCPU-minutes."]}}